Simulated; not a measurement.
{"formula": "Hg2PdNpO6", "space_group": "C2/m", "property": "orbital make-up of the electronic states", "method": {"name": "r²SCAN+U (U = 1 eV on Np), with Löwdin's projections of the states", "program": "dft", "known_error": "We haven't tested it with a U on an f shell, and without a U another choice of orbitals often changes a share by 10 to 60% of itself, and typically moves a centre by 0.1 eV, or by 0.3 for an early metal's d and 0.7 for a metal's p."}, "notes": ["The DFT code projects the states on free atoms' orbitals, made orthogonal by Löwdin's method, and our own script averages over energy, so counts and shares are approximate.", "A shell's centre is the mean energy of the middle 80% of its filled states, over all its element's atoms, and its marks are the means around their 10% and 90% points. Its count includes its share of the bonds, so a formally empty shell has one too.", "What a shell has below the lowest energy that is counted, as in the 2s bands of N, O and F, is left out, so its count can be short.", "Energies are from the valence-band top, and states are counted down to −12 eV, or −17 for Hg 5d. A shell may have gaps between its marks, so its centre is a mean and needn't be a level. Weight in a distant band can pull a mark far out, and the centre too.", "The U lowers the filled states of the shell that it acts on and raises the empty ones, so these figures depend on its size.", "In reality the 5f states of Np are much changed by spin–orbit coupling and by correlation, which are left out, so their figures are only a rough guide.", "The shares of the highest filled and the lowest empty state are means over any states that are degenerate with them. Those within 0.3 eV can differ, since a flatter band nearby can outweigh that state.", "The rest of the states lies in shells that aren't named, such as most elements' outer s, or in no orbital, as between the atoms. Most metals' empty p shells aren't projected on, so their neighbours' counts and shares take in part of that weight.", "The d shell of Np is wide enough to take in part of the neighbours' states, so its weight in the filled states can be too high.", "These states are calculated without spin–orbit coupling, which would split Hg 5d.", "The remaining notes are on the crystal's structure and ground state.", "The ground state's moments on neptunium are the spins alone, without the orbital moments that spin–orbit coupling brings. The real moments on neptunium, and their order, may be quite different, or they may vanish.", "r²SCAN+U can choose the wrong magnetic order, or give one to a crystal that really has none."], "caution": "The crystal's structure or ground state is in some doubt; see the notes after the results.", "structure": {"cell": {"a": 10.754, "b": 5.7, "c": 4.883, "beta": 111.75}, "sites": [["Hg", "4i", 0.2161, 0, 0.7022], ["Pd", "2a", 0, 0, 0], ["Np", "2d", 0, 0.5, 0.5], ["O", "4i", 0.3343, 0, 0.1651], ["O", "8j", 0.09, 0.2339, 0.3149]], "relaxed_in": "r²SCAN+U (U = 1 eV on Np)", "starting_structure": "a calculated one from the Alexandria database"}, "values": {"filled_shells": {"Hg 5d": {"electrons_per_atom": 9.9, "centre_eV": -5.74, "lower_mark_eV": -6.6, "upper_mark_eV": -3.3}, "Pd 4d": {"electrons_per_atom": 8.4, "centre_eV": -1.97, "lower_mark_eV": -5.2, "upper_mark_eV": -0.3}, "Np 6d": {"electrons_per_atom": 1.7, "centre_eV": -4.34, "lower_mark_eV": -6.5, "upper_mark_eV": -2.0}, "Np 5f": {"electrons_per_atom": 3.6, "centre_eV": -2.08, "lower_mark_eV": -4.3, "upper_mark_eV": -0.8}, "O 2p": {"electrons_per_atom": 4.7, "centre_eV": -3.17, "lower_mark_eV": -6.0, "upper_mark_eV": -0.9}}, "shares_within_0.3_eV_of_the_valence_band_top_percent": {"Pd 4d": 45, "O 2p": 44, "Np 5f": 4, "Hg 5d": 2, "the rest": 4}, "shares_within_0.3_eV_of_the_conduction_band_bottom_percent": {"Np 5f": 65, "Pd 4d": 13, "O 2p": 8, "the rest": 13}, "shares_of_the_highest_filled_state_percent": {"O 2p": 47, "Pd 4d": 43, "Np 5f": 4, "Hg 5d": 1, "the rest": 4}, "shares_of_the_lowest_empty_state_percent": {"Np 5f": 74, "Pd 4d": 17, "O 2p": 4, "the rest": 5}}, "ground_state": {"method": "r²SCAN+U", "program": "dft", "energy_above_hull_meV_per_atom": 61, "magnetic_order": "antiferromagnetic", "kind_of_order_is_decided_in_this_method": false}, "notes_on_the_results": {"notes": ["The remaining notes are on the crystal's structure and ground state.", "The magnetic order is undecided, since the lowest states are too close to rank with confidence.", "The gap depends on the order: in r²SCAN+U and on the same k-points, another state, with a net moment of 1.0 μB per formula unit, has a gap that is 0.09 eV narrower.", "The electrons with a U may settle in several states, and this is the lowest that a search found in this cell."]}, "run_times": {"this_property": ["r²SCAN+U single point with density of states (20 atoms, 80 k-points, 720-point k-mesh for the density of states, spin-polarised): 5.8 min on 16 vCPUs (Intel Xeon)."]}}